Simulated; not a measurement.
{"formula": "Cu2ZnSiTe2Se2", "space_group": "Fmm2", "property": "surface energy and band edges", "of": {"face": "(1 0 0)", "terminations": ["Se, with 2 Cu at 0.12 Å beneath it as cut", "ZnSiTe2, with Se at 1.90 Å beneath it as cut"]}, "method": {"name": "r²SCAN on a slab", "program": "dft"}, "notes": ["The cut breaks 4.3 Cu–Te (2.55 Å), 2.1 Si–Se (2.34 Å) and 2.1 Zn–Se (2.54 Å) bonds per nm², for the two new faces together.", "The slab's two sides differ, so its energy and stress are their means, and any pair of numbers is in the order of the terminations.", "The slab is bare and stoichiometric. A learned potential (PET-OMat) chose its cut.", "The values leave out spin–orbit coupling.", "The remaining notes are on the crystal's structure and ground state.", "r²SCAN puts Cu's and Ag's filled d levels too high, so such a compound's gap is typically 0.6 to 1.1 eV too narrow, and can close."], "caution": "Some of these results are doubtful; see the notes after them.", "values": {"mean_surface_energy_J_per_m2": null, "ionisation_energy_eV": null, "electron_affinity_eV": null}, "structure": {"cell": {"a": 8.094, "b": 8.215, "c": 11.456}, "sites": [["Cu", "8b", 0.25, 0.25, 0], ["Zn", "4a", 0, 0, 0.2297], ["Si", "4a", 0, 0, 0.7298], ["Te", "8c", 0, 0.2421, 0.8653], ["Se", "8d", 0.2351, 0, 0.6103]], "relaxed_in": "r²SCAN", "starting_structure": "a calculated one from the Open Quantum Materials Database", "slab": {"atoms": 40, "thickness_A": 20.2, "surface_cell": {"a": 7.05, "b": 7.05, "gamma": 108.7}}}, "ground_state": {"method": "r²SCAN", "program": "dft", "energy_above_hull_meV_per_atom": 48, "magnetic_order": "none"}, "notes_on_the_results": {"notes": ["As cut, the slab has an electric field inside, from a polar cut or from charge that passes between its sides, and it wasn't relaxed. Another termination of this face needn't have one. Such a field tilts a slab's levels, and makes its energy depend on its thickness. So its figures are unreliable, and none is given as a value."], "on_the_method": {"known_error": "None applies, since it gives no value."}}, "run_times": {"this_property": ["The learned potential PET-OMat, first guess at the structure, which DFT may not use (8 atoms): 9 s on 4 vCPUs (AMD EPYC).", "The learned potential PET-OMat, screening and relaxations of candidate slabs, 4 runs (at most 128 atoms): from 42 s (1 face) to 5.1 min (13 faces) on 16 vCPUs (AMD EPYC), summing to 8.2 min.", "r²SCAN single point, 16 runs: from 18 s (8 atoms, 1,024 k-points) to 4.1 min (64 atoms, 40 k-points, cell with vacuum) on 16 vCPUs (AMD EPYC), summing to 17 min.", "r²SCAN single point, 7 runs: from 18 s (8 atoms, 150 k-points) to 85 s (24 atoms, 16 k-points, cell with vacuum) on 4 vCPUs (AMD EPYC), summing to 4.7 min.", "r²SCAN relaxation in a fixed cell, 6 runs (cell with vacuum): from 36 s (24 atoms, 16 k-points, 5 steps) to 2.9 min (64 atoms, 12 k-points, 6 steps) on 16 vCPUs (AMD EPYC), summing to 7.8 min.", "r²SCAN single point with band energies, 3 runs (cell with vacuum): from 80 s (40 atoms, 16 k-points, bands at 20 k-points) to 3.8 min (64 atoms, 12 k-points, bands at 17 k-points) on 16 vCPUs (AMD EPYC), summing to 6.5 min.", "r²SCAN single point with band energies, 2 runs (8 atoms, bands at 1 k-point): 11 s (75 k-points) and 13 s (5×5×5 k-mesh) on 4 vCPUs (AMD EPYC).", "HSE06 single point with band energies (8 atoms, 75 k-points, bands at 2 k-points): 38 s on 16 vCPUs (AMD EPYC).", "HSE06 single point (8 atoms, 75 k-points): 49 s on 16 vCPUs (AMD EPYC).", "HSE06 single point, 3 runs (cell with vacuum): from 90 s (24 atoms, 9 k-points) to 4.2 min (48 atoms, 6 k-points) on 16 vCPUs (AMD EPYC), summing to 7.3 min.", "Together these used 13 vCPU-hours.", "These runs were for 6 cuts of its faces together."]}}